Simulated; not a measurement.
{"formula": "Sr4Al6WO16", "space_group": "I-43m", "property": "dielectric response", "method": {"name": "r²SCAN perturbation theory, at 0 K", "program": "dft", "known_error": "In our tests against measurements, in r²SCAN, electronic permittivities under 5, in transition metals' compounds, were typically 10% off (4 crystals)."}, "notes": ["The indices and the reflectance, at normal incidence, hold well below the gap and above the vibrations, and the polarisability is by Clausius and Mossotti's relation.", "Tensors have x along a and y in the plane of a and b, and a Born tensor is that of the atom at its site's listed position, with a row for each direction of the field. An element's sites are numbered in the structure's order.", "The listed frequencies are harmonic, at Γ and transverse, with each degenerate set given once, and a negative one is imaginary. Stability away from Γ wasn't calculated.", "The values leave out spin–orbit coupling.", "The remaining notes are on the crystal's structure and ground state.", "In a wide-gap oxide of Ti, V, Nb, Ta, Mo or W, the gap in r²SCAN is typically 0 to 15% below the measured edge of absorption, by our tests."], "caution": "Some of these results are doubtful; see the notes after them.", "structure": {"cell": {"a": 9.533}, "sites": [["Sr", "8c", 0.2469, 0.2469, 0.2469], ["Al", "12d", 0.25, 0.5, 0], ["W", "2a", 0, 0, 0], ["O", "8c", 0.3927, 0.3927, 0.3927], ["O", "24g", 0.1583, 0.1583, 0.4965]], "relaxed_in": "r²SCAN", "starting_structure": "a calculated one from the Materials Project"}, "values": {"static_permittivity": null, "electronic_permittivity": 2.61, "ionic_permittivity": null, "refractive_index": 1.61, "principal_refractive_indices": [1.614, 1.614, 1.614], "birefringence": 0.0, "reflectance_below_the_gap": 0.055, "electronic_polarisability_Å3_per_formula_unit": 36.0, "static_permittivity_tensor": null, "electronic_permittivity_tensor": [[2.61, 0, 0], [0, 2.61, 0], [0, 0, 2.61]], "born_charges_e": [{"site": "Sr", "mean": 2.49, "tensor": [[2.49, -0.04, -0.04], [-0.04, 2.49, -0.04], [-0.04, -0.04, 2.49]]}, {"site": "Al", "mean": 2.47, "tensor": [[2.22, 0, 0], [0, 2.6, 0.09], [0, -0.09, 2.6]]}, {"site": "W", "mean": 3.47}, {"site": "O1", "mean": -1.55, "tensor": [[-1.55, -0.86, -0.86], [-0.86, -1.55, -0.86], [-0.86, -0.86, -1.55]]}, {"site": "O2", "mean": -1.84, "tensor": [[-1.89, 0.5, 0.07], [0.5, -1.89, 0.07], [-0.04, -0.04, -1.73]]}], "infrared_active_frequencies_cm-1": [61, 134, 146, 157, 292, 299, 370, 378, 606, 665, 880, 883], "permittivity_that_each_adds": null, "other_optical_frequencies_cm-1": [-69, 96, 115, 128, 139, 144, 192, 234, 297, 329, 373, 377, 401, 481, 506, 839, 913, 938, 963, 997], "highest_polar_longitudinal_frequency_cm-1": 968}, "ground_state": {"method": "r²SCAN", "program": "dft", "energy_above_hull_meV_per_atom": 22, "magnetic_order": "none"}, "notes_on_the_results": {"notes": ["The static permittivity is too unsure to count as a result. A vibration at Γ is imaginary, at 69i cm⁻¹, so in r²SCAN the crystal would distort, unless zero-point motion or heat holds it. The ions' response holds only at a minimum. Moving the atoms along the vibration at 69i cm⁻¹ would lower the space group to I-4, R3 or Cm, or further, depending on how its components are combined. As calculated, the static permittivity would be 7.05.", "The lowest optical vibration's kinetic energy is 95% O, and the highest one's 100% O.", "By site, the lowest vibration's kinetic energy is 93% O1."]}, "run_times": {"this_property": ["r²SCAN DFPT Γ-point phonons, permittivity and Born charges with their ground state (27 atoms, 3×3×3 k-mesh, further k-points of its own for the field's response): 86 s on 16 vCPUs (AMD EPYC)."]}}